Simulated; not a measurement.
{"formula": "Sr2In2O5", "space_group": "Ima2", "property": "relaxed structure and formation energy", "method": {"name": "r²SCAN", "program": "dft", "known_error": "On oxides and halides in our tests, it missed measured formation enthalpies by 0.07 eV per atom and volumes by 1% on average. Its competing phases and elements may have used one too. Put on one zero, their energies agreed within 0.13 meV per atom in nine of ten, but about one magnetic run in fifty ended in another state."}, "notes": ["The hull is built from a list of measured and predicted phases of these elements, in the same method. Most of those were relaxed by a learned potential and then loosely by DFT, which in a few left the potential's cell as it was.", "A label such as In1 counts that element's sites, in the structure's order.", "The formation energy is relative to fcc Sr (ferromagnetic in r²SCAN, unlike the real metal; the moments lower that metal by about 8 meV per Sr atom), tetragonal In and O₂ molecules.", "Our list of phases has no other structure of this formula, so none was compared.", "The gap of an oxide of Zn, Cd, In or tetravalent Sn in r²SCAN is often half the real one."], "structure": {"cell": {"a": 15.862, "b": 6.066, "c": 5.837}, "sites": [["Sr", "8c", 0.107, 0.025, 0], ["In", "4a", 0, 0, 0.4866], ["In", "4b", 0.25, 0.5634, 0.028], ["O", "4b", 0.25, 0.6178, 0.3858], ["O", "8c", 0.0161, 0.7442, 0.2403], ["O", "8c", 0.1385, 0.0782, 0.4436]], "relaxed_in": "r²SCAN", "before_relaxation": {"source": "a measured one from the Crystallography Open Database", "space_group": "Ima2", "cell": {"a": 15.84, "b": 6.049, "c": 5.81}, "sites": [["Sr", "8c", 0.107, 0.022, 0], ["In", "4a", 0, 0, 0.491], ["In", "4b", 0.25, 0.565, 0.034], ["O", "4b", 0.25, 0.642, 0.386], ["O", "8c", 0.014, 0.738, 0.246], ["O", "8c", 0.14, 0.077, 0.455]]}}, "values": {"formation_energy_eV_per_atom": -2.359, "energy_above_hull_meV_per_atom": 46, "cohesive_energy_eV_per_atom": 4.87, "band_gap_eV": 1.47, "gap_is_direct": true, "least_direct_gap_eV": 1.47, "density_g_per_cm3": 5.73, "volume_Å3_per_atom": 15.6, "magnetic_order": "none", "dimensions_of_bonding": 3, "is_polar": true, "nearest_neighbours_Å": {"In–O": 2.03, "Sr–O": 2.48}, "neighbours": {"Sr": "7 O at 2.48 to 2.81 Å [1 more O at 3.30 Å]", "In1": "6 O (2 at 2.11, 2 at 2.13 and 2 at 2.26 Å) [InO₆ octahedron, angles 84 to 96°]", "In2": "4 O (2 at 2.03, 1 at 2.10 and 1 at 2.11 Å) [InO₄ tetrahedron, angles 104 to 122°]", "O1": "2 In at 2.10 and 2.11 Å (122° apart) and 2 Sr at 2.52 Å", "O2": "2 In at 2.11 and 2.13 Å (166° apart) and 4 Sr at 2.64 to 2.81 Å", "O3": "2 In at 2.03 and 2.26 Å and 2 Sr at 2.48 and 2.66 Å"}, "shortest_distances_of_other_pairs_Å": {"Sr–In": 3.31, "Sr–Sr": 3.41, "In–In": 3.69}, "lowest_mixture_of_other_formulas": [{"formula": "SrIn2O4", "space_group": "Pnma", "share_of_atoms": 0.778, "formation_energy_eV_per_atom": -2.242, "structure_is_from": "the Materials Project"}, {"formula": "SrO", "space_group": "Fm-3m", "share_of_atoms": 0.222, "formation_energy_eV_per_atom": -2.976, "structure_is_from": "the Materials Project"}], "energy_above_that_mixture_meV_per_atom": 46}, "measured": ["Measured at an unlisted temperature: a = 15.840 Å, b = 6.049 Å and c = 5.810 Å (Schenck and Müller-Buschbaum, Zeitschrift für anorganische und allgemeine Chemie, 1973; COD 2002271). The relaxed volume is 0.9% larger. In the measured cell, the relaxed fractional coordinates put every atom within 0.15 Å of its measured place.", "Measured: volume 15.46 Å³/atom (diffraction)."], "notes_on_the_results": {"notes": ["DFT reaches this structure both by itself and after a learned potential has taken the relaxation's first steps. No distortion of lower symmetry was looked for, except any that an order of spins or orbitals brings, so the crystal may be unstable against one.", "Through its 7 O, Sr shares faces with 1 Sr and 2 In, edges with 2 Sr and 2 In, and corners with 7 Sr and 4 In. Through its 6 O, In1 shares faces with 4 Sr, edges with 4 Sr, and corners with 6 In (In–O–In 137 to 166°). Through its 4 O, In2 shares corners with 8 Sr and 4 In (In–O–In 122 to 137°).", "The relaxed crystal is itself among the listed phases, one from the Materials Project, and the Materials Project or the COD lists a sample in its space group.", "No moments survive from a start with parallel spins.", "The band gap is direct, at Γ. The valence bands are as high at the zone-boundary point k = (1, 0, 0), to within 0.01 eV. Here k is in the reciprocal axes of the conventional cell."]}, "run_times": {"relaxation_and_ground_state": ["r²SCAN single point, 3 runs (18 atoms): from 29 s (32 k-points, spin-polarised) to 68 s (144 k-points) on 4 vCPUs (Intel Xeon), summing to 2.1 min.", "r²SCAN relaxation, 2 runs (18 atoms): 36 s (24 k-points, 5 steps) and 41 s (32 k-points, 4 steps) on 4 vCPUs (Intel Xeon).", "r²SCAN single point with band energies (18 atoms, 32 k-points, bands at 60 k-points): 8 s on 16 vCPUs (AMD EPYC).", "r²SCAN single point with band energies (18 atoms, 32 k-points, bands at 8 k-points): 37 s on 4 vCPUs (Intel Xeon).", "Together these used 18 vCPU-minutes."]}}